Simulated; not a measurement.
{"material": "Cu(001) on CoSi₂(110) (fluorite structure)", "family": "metal films on silicides and a germanide", "design": {"metal": "Cu(001)", "substrate": "CoSi2(110)"}, "interface": "Cu(001) on CoSi₂(110) (fluorite structure)", "metal_structure": "fcc", "model": "A clean film on a clean face, at 0 K. It is strained to a common cell with at least six of its atoms to a layer, and never to a smaller one or a multiple of that, even where the two lattices match, so it usually meets the face at many different sites. The work of adhesion is the work to part them, or twice the metal's surface energy if that is less. The contact angle follows from it by the Young–Dupré equation.", "method": "r²SCAN+rVV10 with PAW at 450 eV, in the DFT code. The learned potential PET-MAD searched for the face's reconstruction and the film's placing, and DFT relaxed the lowest that it found, with the ceramic's lower half held and the film's outer layers rigid. There is no dipole correction. Each material's crystal and surface energy, and an insulator's band edges, were calculated once beforehand, and aren't among this design's timed runs.", "check_against_measurements": {"summary": "No measurement of wetting was found for these crystals, so the values are unchecked. On insulating oxides and halides, the same method's changes were 0.73 J/m² off, against 0.84 for predicting none.", "properties": {}}, "work_of_adhesion_J_per_m2": 3.28, "work_to_part_J_per_m2": 3.28, "work_to_part_before_sides_relax_J_per_m2": 3.38, "work_to_part_by_PET_MAD_J_per_m2": 2.72, "given_back_as_sides_relax_J_per_m2": {"film": 0.04, "ceramic": 0.06}, "contact_angle_degrees": 52, "metal_surface_energy_J_per_m2": 2.02, "ceramic_surface_energy_mean_of_both_faces_J_per_m2": 2.19, "first_layer_above_highest_ceramic_atom_angstrom": 1.98, "first_layer_to_nearest_ceramic_atom": {"Cu–Si": {"least_angstrom": 2.25, "mean_angstrom": 2.35, "film_atoms": 6, "film_atoms_near_the_least": 6, "near_means_within_angstrom": 0.35}, "Cu–Co": {"least_angstrom": 2.48, "mean_angstrom": 2.66, "film_atoms": 6, "film_atoms_near_the_least": 4, "near_means_within_angstrom": 0.35}}, "in_the_top_angstrom_of_a_cell_of_the_bare_face": "1 Co and 2 Si", "area_angstrom2": 39.8, "film_principal_strains": [0.054, -0.0063], "angle_as_laid_between_film_shortest_in_plane_bond_and_face_shortest_repeat_degrees": 0.0, "k_mesh": [5, 4, 1], "crystals": ["CoSi₂ is indexed in Fm-3m, with a = 5.308 Å, as DFT relaxed it. It started from the Crystallography Open Database's entry 1008148, which PET-MAD relaxed first."], "structure_relaxed_by_PET_MAD": {"cell_angstrom": [[0.0, 5.308, 0.0], [-7.506, 0.0, 0.0], [0.0, 0.0, 25.879]], "elements": ["Si", "Si", "Si", "Si", "Co", "Co", "Si", "Si", "Si", "Si", "Co", "Co", "Si", "Si", "Si", "Si", "Co", "Co", "Si", "Si", "Si", "Si", "Co", "Co", "Si", "Si", "Si", "Si", "Co", "Co", "Cu", "Cu", "Cu", "Cu", "Cu", "Cu", "Cu", "Cu", "Cu", "Cu", "Cu", "Cu", "Cu", "Cu", "Cu", "Cu", "Cu", "Cu", "Cu", "Cu", "Cu", "Cu", "Cu", "Cu"], "positions_angstrom": [[-1.87, 3.995, 5.572], [-5.623, 3.995, 5.572], [-1.87, 1.321, 5.571], [-5.623, 1.321, 5.571], [-3.746, 0.004, 5.5], [-7.499, 0.004, 5.5], [-3.749, 1.316, 7.375], [-7.502, 1.316, 7.375], [-3.749, 3.996, 7.374], [-7.502, 3.996, 7.374], [-1.873, 2.656, 7.408], [-5.626, 2.656, 7.408], [-1.876, 3.981, 9.267], [-5.63, 3.981, 9.267], [-1.876, 1.327, 9.267], [-5.63, 1.327, 9.267], [-3.753, 0.0, 9.267], [0.0, 0.0, 9.267], [-3.767, 1.303, 11.167], [-7.49, 1.302, 11.168], [-3.767, 4.003, 11.166], [-7.491, 4.003, 11.167], [-1.877, 2.652, 11.107], [-5.631, 2.653, 11.203], [-1.874, 3.974, 12.866], [-5.626, 4.01, 13.024], [-1.875, 1.327, 12.864], [-5.628, 1.297, 13.023], [-3.693, -0.002, 13.112], [-7.564, -0.002, 13.115], [-9.373, 3.994, 15.128], [-6.872, 3.948, 15.084], [-11.877, 3.952, 15.086], [-9.374, 6.634, 15.127], [-6.873, 6.669, 15.086], [-11.877, 6.671, 15.082], [-10.641, 5.312, 16.85], [-8.109, 5.312, 16.851], [-5.622, 5.311, 16.853], [-10.626, 2.659, 16.858], [-8.125, 2.659, 16.858], [-5.622, 2.659, 16.845], [-9.376, 3.988, 18.598], [-6.874, 3.988, 18.598], [-11.878, 3.988, 18.598], [-9.376, 6.642, 18.598], [-6.874, 6.642, 18.598], [-11.878, 6.642, 18.598], [-10.627, 5.315, 20.379], [-8.125, 5.315, 20.379], [-5.623, 5.315, 20.379], [-10.627, 2.661, 20.379], [-8.125, 2.661, 20.379], [-5.623, 2.661, 20.379]]}, "structure_relaxed_by_DFT": {"cell_angstrom": [[0.0, 5.308, 0.0], [-7.506, 0.0, 0.0], [0.0, 0.0, 25.879]], "elements": ["Si", "Si", "Si", "Si", "Co", "Co", "Si", "Si", "Si", "Si", "Co", "Co", "Si", "Si", "Si", "Si", "Co", "Co", "Si", "Si", "Si", "Si", "Co", "Co", "Si", "Si", "Si", "Si", "Co", "Co", "Cu", "Cu", "Cu", "Cu", "Cu", "Cu", "Cu", "Cu", "Cu", "Cu", "Cu", "Cu", "Cu", "Cu", "Cu", "Cu", "Cu", "Cu", "Cu", "Cu", "Cu", "Cu", "Cu", "Cu"], "positions_angstrom": [[-1.87, 3.995, 5.572], [-5.623, 3.995, 5.572], [-1.87, 1.321, 5.571], [-5.623, 1.321, 5.571], [-3.746, 0.004, 5.5], [-7.499, 0.004, 5.5], [-3.749, 1.316, 7.375], [-7.502, 1.316, 7.375], [-3.749, 3.996, 7.374], [-7.502, 3.996, 7.374], [-1.873, 2.656, 7.408], [-5.626, 2.656, 7.408], [-1.876, 3.981, 9.267], [-5.63, 3.981, 9.267], [-1.876, 1.327, 9.267], [-5.63, 1.327, 9.267], [-3.753, 0.0, 9.267], [0.0, 0.0, 9.267], [-3.763, 1.309, 11.144], [-7.498, 1.308, 11.145], [-3.763, 3.999, 11.143], [-7.498, 3.999, 11.144], [-1.877, 2.654, 11.108], [-5.631, 2.654, 11.201], [-1.878, 3.98, 12.845], [-5.63, 4.013, 13.005], [-1.878, 1.326, 12.845], [-5.63, 1.293, 13.005], [-3.702, -0.0, 13.081], [-7.559, -0.0, 13.085], [-9.376, 3.991, 15.095], [-6.883, 3.943, 15.051], [-11.872, 3.943, 15.048], [-9.376, 6.635, 15.095], [-6.883, 6.677, 15.049], [-11.872, 6.678, 15.047], [-10.644, 5.312, 16.797], [-8.11, 5.312, 16.798], [-5.623, 5.312, 16.803], [-10.628, 2.658, 16.812], [-8.126, 2.658, 16.813], [-5.623, 2.657, 16.796], [-9.376, 3.985, 18.526], [-6.874, 3.985, 18.526], [-11.878, 3.985, 18.526], [-9.376, 6.639, 18.526], [-6.874, 6.639, 18.526], [-11.878, 6.639, 18.526], [-10.627, 5.312, 20.307], [-8.125, 5.312, 20.307], [-5.623, 5.312, 20.307], [-10.627, 2.658, 20.307], [-8.125, 2.658, 20.307], [-5.623, 2.658, 20.307]]}, "run_times": ["search of a film's placings with PET-MAD (54 atoms): 47 s on 16 vCPUs (AMD EPYC).", "r²SCAN+rVV10 relaxation of a slab, 5 runs (24 to 54 atoms): 21 to 109 s each on 16 vCPUs (AMD EPYC, Intel Xeon)."]}